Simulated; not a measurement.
{"formula": "La5YN4", "space_group": "C2/m", "property": "magnetic moments under pressure", "method": {"name": "r²SCAN, from cells of slightly less and more volume with the shape and atoms relaxed, at 0 K", "program": "dft", "known_error": "In our tests of r²SCAN on three strongly magnetic metals, the net moment's fall with pressure was within 12% of the measured one in two of them, but three times too small in YFe₂, and in 29 crystals whose d ln m/d ln V was 1 or more, another meta-GGA found no magnetic order in half, and typically differed by a factor of two in the rest."}, "caution": "Some of these results are doubtful; see the notes after them.", "structure": {"cell": {"a": 16.111, "b": 3.639, "c": 7.586, "beta": 102.3}, "sites": [["La", "2a", 0, 0, 0], ["La", "4i", 0.338, 0, 0.6533], ["La", "4i", 0.3457, 0, 0.2001], ["Y", "2c", 0, 0, 0.5], ["N", "4i", 0.1573, 0, 0.5747], ["N", "4i", 0.5001, 0, 0.2692]], "relaxed_in": "r²SCAN", "starting_structure": "a calculated one from the Alexandria database"}, "values": {"log_moment_slope_with_log_volume": null, "hydrostatic_bulk_modulus_GPa": 66.2}, "ground_state": {"method": "r²SCAN", "program": "dft", "energy_above_hull_meV_per_atom": 65, "magnetic_order": "ferromagnetic", "kind_of_order_is_decided_in_this_method": false}, "notes_on_the_results": {"notes": ["With 2% less and more volume (steps of 0.02 in ln V), and the shape and atoms relaxed, in the same magnetic order, the pressure changes by +1.36 and −1.28 GPa, which is a bulk modulus of 66.2 GPa. Each 1% of volume changes a by 0.33%, b by 0.29% and c by 0.38%, and the angles too.", "The integral of the spin density's size, which is 0.16 μB per atom, changes by +2.45% when squeezed and by +1.90% when stretched. Those make no single slope, as where the spin state changes. The squeezed side alone gives a d ln m/d ln V of −1.23 and the stretched side 0.95, and neither counts as a result.", "The remaining notes are on the crystal's structure and ground state.", "The magnetic order is undecided, since no order with opposed spins was tried. DFT often gives a metal weak moments that the real one lacks, so this one's may not be real."]}, "run_times": {"this_property": ["r²SCAN relaxation in a fixed cell, 9 runs (10 atoms, 450 k-points, spin-polarised): from 72 s (4 steps) to 3.9 min (5 steps) on 16 vCPUs, summing to 24 min."]}}